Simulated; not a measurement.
{"formula": "Ta3VMo", "space_group": "C2/m", "property": "plasma frequency and Fermi velocity", "method": {"name": "r²SCAN", "program": "The DFT code and BoltzTraP2 26.3.1", "known_error": "In our tests on 28 metals, its plasma frequencies missed the measured ones by 13% in the median and were mostly too high, most of all in the magnets Fe and FeSn, at 1.7 and 2.6 times the measured."}, "notes": ["BoltzTraP2 interpolated the bands from 15122 irreducible k-points. The sums over the Fermi surface are at 300 K, without spin–orbit coupling, averaged over magnetic domains. The plasma frequency is Drude's, unscreened. All electrons are taken to have one mean free path λ, which isn't calculated. Correlations that make electrons heavier are left out.", "These are the figures of the magnetic order that is given, and can change much with that order.", "The remaining notes are on the crystal's structure and ground state.", "r²SCAN can give a metal moments that are too large, or that the real one lacks, and can choose the wrong order."], "values": {"plasma_frequency_eV": 3.55, "rms_fermi_velocity_1e5_m_per_s": 3.18, "resistivity_times_mean_free_path_1e-16_ohm_m2": 13.8, "lowest_plasma_frequency_eV": 3.25, "highest_plasma_frequency_eV": 4.06, "resistivity_times_mean_free_path_along_best_axis_1e-16_ohm_m2": 10.9, "resistivity_times_mean_free_path_along_worst_axis_1e-16_ohm_m2": 16.1}, "structure": {"cell": {"a": 13.261, "b": 4.547, "c": 5.607, "beta": 97.6}, "sites": [["Ta", "4i", 0.0065, 0, 0.2543], ["Ta", "4i", 0.202, 0, 0.6513], ["Ta", "4i", 0.395, 0, 0.0471], ["V", "4i", 0.4049, 0, 0.5433], ["Mo", "4i", 0.1994, 0, 0.1548]], "relaxed_in": "r²SCAN", "starting_structure": "a calculated one from the Alexandria database"}, "ground_state": {"method": "r²SCAN", "program": "dft", "energy_above_hull_meV_per_atom": 48, "magnetic_order": "antiferromagnetic"}, "notes_on_the_results": {"notes": ["The plasma frequency is 4.06 eV at 5° from c, 3.28 along b and 3.25 at 5° from the normal to the bc plane, with a root mean square of 3.55. On their own k-mesh, these sums have 0.80 states per eV and atom at the Fermi level.", "The resistivity times λ is 10.9 × 10⁻¹⁶ Ω m² at 5° from c, 15.8 along b and 16.1 at 5° from the normal to the bc plane, with a harmonic mean of 13.8."]}, "run_times": {"this_property": ["r²SCAN single point with band energies, 76 runs (20 atoms, 288 k-points, spin-polarised): from 80 s to 2.7 min (both of those: bands at 378 k-points) on 16 vCPUs, summing to 2.5 h.", "BoltzTraP2, band interpolation and Boltzmann transport, 4 runs (20 atoms, 30 bands): from 7 s (122 irreducible k-points) to 39 s (2,450 irreducible k-points) on 4 vCPUs (AMD EPYC), summing to 61 s.", "BoltzTraP2, band interpolation and Boltzmann transport, 2 runs (20 atoms, 30 bands): 1.8 min (6,938 irreducible k-points) and 11 min (15,122 irreducible k-points) on 32 vCPUs (Intel Xeon).", "Together these used 47 vCPU-hours."]}}